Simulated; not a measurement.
{"material": "amorphous Y₀.₇Hf₀.₃O₁.₆₅ on monolayer MoSe₂", "family": "amorphous insulators on monolayer channels", "design": {"channel": "MoSe2", "host": "Y", "guest": "Hf", "share": 0.3, "nitrogen": 0}, "what": "one periodic stack of amorphous Y₀.₇Hf₀.₃O₁.₆₅ and monolayer MoSe₂, with two interfaces", "formula": "Hf13Mo12Y30H8O75Se24", "method": "A stack is periodic, with one perfect trigonal prismatic sheet of 12 formula units between the two faces of a film of the insulator. The film was melted and quenched alone by the learned potential PET-MAD, with every mass set to 25 u, and four hydrogens on each face, which extra anions balance (two H₂O in an oxide). Restraints kept it within 21 Å, the anions apart, and each hydrogen on an anion near its face. That potential, with D3's dispersion, laid the sheet on the film and set the stack's height. Then r²SCAN+rVV10 relaxed its atoms for up to about eight steps at Γ, and r²SCAN at one other k-point lined up the sheet and the film's middle by the potentials at their atoms. The insulator's edges are medians over 6 cells of the glass alone, which PET-MAD quenched and r²SCAN relaxed. They are from PBE0 with 1/ε∞ of exact exchange, in one snapshot of PET-MAD's zero-point and 300 K vibrations. The sheet is cut from the 2H crystal, as r²SCAN+rVV10 relaxes that. Its edges are the free sheet's in HSE06, each moved as spin–orbit coupling moves r²SCAN's. The code is our DFT code, but for the crystal, the spin–orbit shifts and the glass's ε∞, which are VASP's.", "check_against_measurements": {"summary": "This method failed its check, against 20 barriers for holes by photoemission on MoS₂ and WS₂ of one or more layers. A change of insulator was 1.31 eV off (root mean square), where 0.5 was allowed and predicting no change gives 1.28. The values were 1.0 eV off, and the worst, one each of TiO₂ and ZnO, 2.5 eV. Three changes of channel on silica were 0.95 eV off, against 0.57. Six conduction edges by internal photoemission were from 0.4 eV too low to 1.4 eV too high. These figures are from before hydrogen was tethered to the anions in the melt. The channel's gap, which the barrier for electrons subtracts, is unchecked, as are the density, the permittivity and the bonds.", "properties": {}}, "caveats": ["The barriers rest on the dipoles of the film's faces, which the potential and the assumed amount of hydrogen set, and the standard errors leave that out. The potential feels no long-range field, and nothing keeps a film unpolarised. So a stack's barriers are for the film's middle, between faces whose own can differ by 2 eV. An insulator that is grown on a sheet may meet it quite differently, and its screening of the sheet's gap isn't included.", "A stack has a gap if r²SCAN gives it over 0.3 eV at its one k-point. The others are averaged in, and the mean is unsound if they are the majority.", "By our own rule, a cell is partly crystallised if its cations' strongest Bragg peak is over half a perfect crystal's. Glassy ones have 0.15 to 0.4 of it, and some lie between.", "The hybrid's gaps of these glasses can miss those of real films by about 2 eV either way. Silica's is 9.9 eV against a measured 8.9 (Afanas'ev and Stesmans, 2000).", "The quick quench leaves defects in some films, such as molecules of water, or silicon with under four anions."], "this_stack": {"electron_barrier_ev": 2.992, "hole_barrier_ev": 1.102, "r2scan_gap_at_one_k_point_ev": 1.573}, "mean_of_all_stacks": {"electron_barrier_ev": 2.938, "hole_barrier_ev": 1.156, "percent_with_a_gap": 100.0}, "partly_crystallised": false, "strongest_bragg_peak_of_the_cations": 0.431, "closest_pair_across_without_hydrogen": {"atoms": "Se–O", "angstrom": 3.07}, "hydrogens_on_no_anion": 0, "oxygens_with_two_or_more_hydrogens": 0, "quench_ps": 14.4, "structure_from_learned_potential": {"lattice_angstrom": [[11.46, 0.0, 0.0], [-5.73, 9.924, 0.0], [0.0, 0.0, 22.283]], "sites_fractional": [["Mo", 0.1712, 0.6349, 0.0672], ["Se", 0.8396, 0.3026, 0.9949], ["Se", 0.8398, 0.3034, 0.1431], ["Mo", 0.3392, 0.9692, 0.0687], ["Se", 0.0005, 0.6337, 0.9949], ["Se", 0.0057, 0.6366, 0.1422], ["Mo", 0.1736, 0.1382, 0.0703], ["Se", 0.838, 0.8033, 0.9945], ["Se", 0.8365, 0.8015, 0.1419], ["Mo", 0.3392, 0.4695, 0.0688], ["Se", 0.0076, 0.1367, 0.9959], ["Se", 0.004, 0.1355, 0.1442], ["Mo", 0.5074, 0.8035, 0.0674], ["Se", 0.1714, 0.4672, 0.994], ["Se", 0.1728, 0.4714, 0.1432], ["Mo", 0.5049, 0.3039, 0.0698], ["Se", 0.1724, 0.9717, 0.9952], ["Se", 0.1719, 0.9688, 0.1423], ["Mo", 0.6717, 0.6355, 0.0686], ["Se", 0.3382, 0.3024, 0.9949], ["Se", 0.3394, 0.3056, 0.1446], ["Mo", 0.8378, 0.9695, 0.0689], ["Se", 0.5066, 0.6355, 0.9942], ["Se", 0.5062, 0.6377, 0.1429], ["Mo", 0.6726, 0.1361, 0.0689], ["Se", 0.3403, 0.8035, 0.994], ["Se", 0.3386, 0.7993, 0.1402], ["Mo", 0.8363, 0.4682, 0.069], ["Se", 0.5058, 0.1375, 0.9954], ["Se", 0.5055, 0.1354, 0.1432], ["Mo", 0.0039, 0.8029, 0.0685], ["Se", 0.6702, 0.4683, 0.9946], ["Se", 0.6718, 0.4704, 0.1438], ["Mo", 0.0061, 0.3029, 0.0694], ["Se", 0.6737, 0.9718, 0.9935], ["Se", 0.6703, 0.9684, 0.1425], ["Y", 0.1667, 0.6938, 0.5726], ["O", 0.0843, 0.6662, 0.7635], ["O", 0.7831, 0.8153, 0.3403], ["Y", 0.5708, 0.7914, 0.3366], ["Y", 0.9685, 0.8575, 0.5789], ["O", 0.8895, 0.1266, 0.8697], ["Hf", 0.1688, 0.5228, 0.4359], ["O", 0.1623, 0.1938, 0.3097], ["Y", 0.8128, 0.1944, 0.4217], ["Y", 0.5516, 0.6189, 0.844], ["Y", 0.7566, 0.7642, 0.7277], ["Y", 0.71, 0.9658, 0.5742], ["O", 0.1251, 0.4921, 0.3404], ["O", 0.8498, 0.1383, 0.6308], ["O", 0.7116, 0.5032, 0.5578], ["O", 0.2155, 0.2754, 0.7496], ["Y", 0.941, 0.2996, 0.5605], ["O", 0.7445, 0.5621, 0.3184], ["Y", 0.7933, 0.8493, 0.4422], ["O", 0.8701, 0.1105, 0.506], ["O", 0.8977, 0.2421, 0.3241], ["O", 0.7323, 0.8447, 0.8384], ["O", 0.2417, 0.9993, 0.758], ["O", 0.1361, 0.259, 0.5422], ["Y", 0.6314, 0.3707, 0.8011], ["O", 0.9277, 0.0584, 0.3994], ["O", 0.9472, 0.279, 0.743], ["Y", 0.2618, 0.6852, 0.8225], ["O", 0.3495, 0.5794, 0.8687], ["Y", 0.4667, 0.772, 0.6859], ["O", 0.915, 0.7519, 0.6682], ["O", 0.1482, 0.1479, 0.8537], ["Y", 0.2022, 0.386, 0.8306], ["O", 0.3801, 0.6352, 0.2912], ["O", 0.4318, 0.4021, 0.8197], ["O", 0.6751, 0.825, 0.6538], ["Y", 0.9082, 0.0535, 0.3033], ["O", 0.8169, 0.3456, 0.497], ["Y", 0.541, 0.0537, 0.2937], ["O", 0.9729, 0.8388, 0.8567], ["O", 0.3017, 0.8679, 0.5129], ["O", 0.0389, 0.3273, 0.4422], ["O", 0.8284, 0.4294, 0.7344], ["O", 0.664, 0.1808, 0.7853], ["O", 0.1733, 0.7006, 0.4162], ["O", 0.9314, 0.9942, 0.7515], ["Hf", 0.4689, 0.4542, 0.4461], ["Hf", 0.2614, 0.116, 0.3579], ["Y", 0.4265, 0.4451, 0.7114], ["O", 0.4286, 0.8448, 0.7762], ["O", 0.6484, 0.617, 0.4503], ["Y", 0.13, 0.8266, 0.6974], ["Y", 0.7491, 0.2088, 0.6931], ["Hf", 0.2615, 0.4365, 0.5881], ["Y", 0.9316, 0.618, 0.8368], ["O", 0.4294, 0.1717, 0.3135], ["O", 0.0511, 0.0416, 0.6243], ["O", 0.2912, 0.3075, 0.6371], ["Hf", 0.9273, 0.4278, 0.3142], ["Y", 0.8095, 0.5239, 0.6508], ["O", 0.4103, 0.5805, 0.6371], ["O", 0.0927, 0.3913, 0.6412], ["Hf", 0.1399, 0.8555, 0.4488], ["O", 0.9701, 0.9042, 0.2604], ["Y", 0.6032, 0.6248, 0.5841], ["O", 0.7576, 0.3199, 0.6126], ["O", 0.4496, 0.1709, 0.5803], ["O", 0.724, 0.3155, 0.273], ["O", 0.8408, 0.4262, 0.3875], ["O", 0.1702, 0.5239, 0.5288], ["O", 0.3291, 0.9092, 0.2564], ["O", 0.463, 0.2564, 0.7358], ["O", 0.0293, 0.5878, 0.6476], ["O", 0.9276, 0.7428, 0.4175], ["O", 0.2035, 0.9322, 0.6048], ["O", 0.5419, 0.0347, 0.6703], ["Y", 0.2435, 0.14, 0.5777], ["O", 0.2955, 0.8022, 0.6541], ["Y", 0.4744, 0.9608, 0.4443], ["O", 0.4199, 0.4717, 0.5314], ["O", 0.5788, 0.3527, 0.4586], ["O", 0.7881, 0.4177, 0.8684], ["Hf", 0.9262, 0.7548, 0.3261], ["Y", 0.0378, 0.1753, 0.6861], ["O", 0.4919, 0.8451, 0.5813], ["Y", 0.4584, 0.039, 0.7601], ["Hf", 0.4166, 0.9719, 0.5936], ["O", 0.4679, 0.4234, 0.355], ["O", 0.4425, 0.1633, 0.8472], ["Y", 0.2414, 0.7214, 0.3132], ["Hf", 0.0684, 0.164, 0.4633], ["O", 0.535, 0.66, 0.7533], ["Y", 0.2872, 0.4267, 0.3219], ["O", 0.4337, 0.8732, 0.3521], ["O", 0.629, 0.8892, 0.4305], ["O", 0.1514, 0.7621, 0.8769], ["O", 0.0742, 0.9889, 0.4925], ["Hf", 0.0531, 0.4847, 0.7208], ["Y", 0.8563, 0.281, 0.8361], ["Hf", 0.2965, 0.1796, 0.7937], ["O", 0.5947, 0.0867, 0.5268], ["O", 0.7727, 0.8151, 0.5419], ["O", 0.6145, 0.1442, 0.3852], ["Y", 0.8156, 0.5507, 0.4687], ["O", 0.0106, 0.711, 0.5213], ["O", 0.683, 0.9749, 0.2869], ["O", 0.0567, 0.4637, 0.8326], ["O", 0.1194, 0.9126, 0.3561], ["O", 0.6358, 0.5508, 0.6709], ["O", 0.7345, 0.6002, 0.8033], ["O", 0.3363, 0.5269, 0.4157], ["O", 0.2404, 0.5348, 0.7474], ["Hf", 0.9499, 0.0071, 0.8381], ["Y", 0.6097, 0.338, 0.3569], ["Hf", 0.6326, 0.2839, 0.5405], ["O", 0.2582, 0.2382, 0.4286], ["O", 0.0088, 0.6372, 0.2955], ["O", 0.315, 0.0242, 0.4267], ["H", 0.2857, 0.9394, 0.2286], ["H", 0.7033, 0.358, 0.2404], ["H", 0.6708, 0.58, 0.3203], ["H", 0.0569, 0.9439, 0.2413], ["H", 0.4345, 0.1384, 0.8888], ["H", 0.1711, 0.7854, 0.9184], ["H", 0.6917, 0.9009, 0.8357], ["H", 0.0659, 0.8641, 0.8658]]}, "structure_after_r2scan": {"lattice_angstrom": [[11.46, 0.0, 0.0], [-5.73, 9.924, 0.0], [0.0, 0.0, 22.283]], "sites_fractional": [["Mo", 0.1521, 0.5755, 0.0658], ["Se", 0.8179, 0.2427, 0.9908], ["Se", 0.8193, 0.2419, 0.1408], ["Mo", 0.3194, 0.9081, 0.0678], ["Se", 0.9832, 0.5751, 0.9925], ["Se", 0.9846, 0.5733, 0.1412], ["Mo", 0.1522, 0.0785, 0.0679], ["Se", 0.8186, 0.7416, 0.9923], ["Se", 0.8175, 0.7413, 0.1424], ["Mo", 0.3192, 0.4088, 0.0666], ["Se", 0.9845, 0.0737, 0.9923], ["Se", 0.9835, 0.078, 0.1415], ["Mo", 0.4851, 0.7416, 0.067], ["Se", 0.1522, 0.4083, 0.9911], ["Se", 0.1513, 0.4086, 0.1406], ["Mo", 0.4846, 0.2432, 0.067], ["Se", 0.1521, 0.9119, 0.9951], ["Se", 0.1519, 0.9096, 0.1413], ["Mo", 0.6524, 0.576, 0.0673], ["Se", 0.3183, 0.2423, 0.992], ["Se", 0.3194, 0.2442, 0.1425], ["Mo", 0.8181, 0.9078, 0.0673], ["Se", 0.4872, 0.576, 0.9925], ["Se", 0.4851, 0.5753, 0.1419], ["Mo", 0.6534, 0.0757, 0.0662], ["Se", 0.3204, 0.7428, 0.9923], ["Se", 0.3177, 0.74, 0.1415], ["Mo", 0.8172, 0.4077, 0.0663], ["Se", 0.4847, 0.0751, 0.9927], ["Se", 0.4885, 0.0775, 0.1408], ["Mo", 0.9838, 0.7415, 0.0678], ["Se", 0.6505, 0.4089, 0.9919], ["Se", 0.6516, 0.4094, 0.1411], ["Mo", 0.9842, 0.2421, 0.0655], ["Se", 0.652, 0.9077, 0.9921], ["Se", 0.6514, 0.9082, 0.1415], ["Y", 0.1728, 0.7128, 0.5733], ["O", 0.0951, 0.6887, 0.7621], ["O", 0.7882, 0.8315, 0.3411], ["Y", 0.574, 0.8033, 0.338], ["Y", 0.9744, 0.8764, 0.579], ["O", 0.9537, 0.1905, 0.8659], ["Hf", 0.174, 0.5404, 0.4371], ["O", 0.1645, 0.2054, 0.308], ["Y", 0.8192, 0.2135, 0.4218], ["Y", 0.5572, 0.6358, 0.8452], ["Y", 0.7615, 0.782, 0.7275], ["Y", 0.714, 0.9825, 0.5757], ["O", 0.1289, 0.5072, 0.3425], ["O", 0.8567, 0.1563, 0.631], ["O", 0.718, 0.523, 0.5585], ["O", 0.2189, 0.2975, 0.7567], ["Y", 0.946, 0.316, 0.5604], ["O", 0.7481, 0.5759, 0.3205], ["Y", 0.7988, 0.8675, 0.4434], ["O", 0.8731, 0.1262, 0.506], ["O", 0.9034, 0.2581, 0.3238], ["O", 0.7452, 0.8757, 0.8472], ["O", 0.2501, 0.02, 0.7575], ["O", 0.1405, 0.2762, 0.5425], ["Y", 0.6394, 0.3944, 0.799], ["O", 0.9314, 0.0766, 0.3997], ["O", 0.953, 0.2999, 0.7405], ["Y", 0.2685, 0.6938, 0.8207], ["O", 0.3466, 0.58, 0.8692], ["Y", 0.4663, 0.7867, 0.6867], ["O", 0.9189, 0.7709, 0.6681], ["O", 0.163, 0.1519, 0.8575], ["Y", 0.1839, 0.3784, 0.841], ["O", 0.3826, 0.6458, 0.2937], ["O", 0.4506, 0.4224, 0.8193], ["O", 0.6764, 0.84, 0.654], ["Y", 0.9096, 0.0663, 0.3041], ["O", 0.8224, 0.3638, 0.4977], ["Y", 0.5443, 0.0645, 0.2947], ["O", 0.9845, 0.8587, 0.8585], ["O", 0.3064, 0.8863, 0.5126], ["O", 0.0442, 0.3454, 0.4437], ["O", 0.836, 0.4519, 0.7362], ["O", 0.6715, 0.1982, 0.7844], ["O", 0.1771, 0.7171, 0.4168], ["O", 0.9406, 0.0133, 0.7534], ["Hf", 0.4753, 0.4717, 0.4472], ["Hf", 0.2648, 0.13, 0.3575], ["Y", 0.425, 0.4688, 0.7144], ["O", 0.4345, 0.8641, 0.7785], ["O", 0.6518, 0.6356, 0.4515], ["Y", 0.1354, 0.8485, 0.6972], ["Y", 0.755, 0.2269, 0.6919], ["Hf", 0.2662, 0.4545, 0.5882], ["Y", 0.9402, 0.6382, 0.8342], ["O", 0.4316, 0.182, 0.3124], ["O", 0.0572, 0.0593, 0.626], ["O", 0.2858, 0.3234, 0.6419], ["Hf", 0.9313, 0.4435, 0.315], ["Y", 0.8139, 0.543, 0.6515], ["O", 0.4161, 0.5988, 0.636], ["O", 0.0975, 0.4116, 0.6402], ["Hf", 0.1451, 0.8729, 0.4494], ["O", 0.9712, 0.9156, 0.2582], ["Y", 0.6079, 0.6415, 0.5851], ["O", 0.7627, 0.3393, 0.6129], ["O", 0.455, 0.1905, 0.5805], ["O", 0.7307, 0.3304, 0.2731], ["O", 0.8444, 0.439, 0.3883], ["O", 0.1782, 0.5431, 0.5294], ["O", 0.3381, 0.9126, 0.252], ["O", 0.4704, 0.2733, 0.7348], ["O", 0.0334, 0.6082, 0.6471], ["O", 0.9329, 0.7609, 0.4175], ["O", 0.2083, 0.9515, 0.6041], ["O", 0.5492, 0.0519, 0.6699], ["Y", 0.2499, 0.1611, 0.5799], ["O", 0.3011, 0.8243, 0.6542], ["Y", 0.4799, 0.9759, 0.4452], ["O", 0.4243, 0.4768, 0.5336], ["O", 0.5857, 0.3708, 0.4587], ["O", 0.7965, 0.4396, 0.8679], ["Hf", 0.93, 0.7698, 0.3263], ["Y", 0.0485, 0.1979, 0.687], ["O", 0.4946, 0.8624, 0.5803], ["Y", 0.4655, 0.0576, 0.7595], ["Hf", 0.4223, 0.9913, 0.5933], ["O", 0.472, 0.4368, 0.3561], ["O", 0.4538, 0.1826, 0.8473], ["Y", 0.2459, 0.734, 0.3145], ["Hf", 0.0722, 0.1802, 0.464], ["O", 0.5413, 0.6829, 0.7561], ["Y", 0.2868, 0.4361, 0.3261], ["O", 0.4378, 0.8865, 0.3531], ["O", 0.6318, 0.9029, 0.4305], ["O", 0.1456, 0.7436, 0.8825], ["O", 0.0783, 0.0061, 0.492], ["Hf", 0.0627, 0.5059, 0.7187], ["Y", 0.8635, 0.3047, 0.8328], ["Hf", 0.309, 0.2011, 0.7939], ["O", 0.599, 0.1052, 0.5272], ["O", 0.7776, 0.833, 0.5428], ["O", 0.6182, 0.1581, 0.3853], ["Y", 0.821, 0.5686, 0.4692], ["O", 0.017, 0.7303, 0.5214], ["O", 0.6853, 0.987, 0.2863], ["O", 0.0655, 0.4822, 0.8269], ["O", 0.1244, 0.9278, 0.3543], ["O", 0.6387, 0.5689, 0.6735], ["O", 0.7431, 0.6259, 0.8041], ["O", 0.3421, 0.5442, 0.4188], ["O", 0.2565, 0.5691, 0.7388], ["Hf", 0.9622, 0.0283, 0.8395], ["Y", 0.6126, 0.3495, 0.3576], ["Hf", 0.6383, 0.3024, 0.541], ["O", 0.2589, 0.256, 0.4258], ["O", 0.0132, 0.6524, 0.2957], ["O", 0.3196, 0.0423, 0.4264], ["H", 0.2883, 0.949, 0.2323], ["H", 0.7088, 0.3753, 0.2418], ["H", 0.6736, 0.5928, 0.3234], ["H", 0.0643, 0.9651, 0.246], ["H", 0.4478, 0.1598, 0.8891], ["H", 0.172, 0.8053, 0.9157], ["H", 0.6965, 0.9243, 0.8423], ["H", 0.0795, 0.8946, 0.8666]]}, "definitions": "The barrier for holes is the channel's valence edge less the insulator's, and that for electrons is the insulator's conduction edge less the channel's. By our own rule, the glass's valence edge passes over one filled level for every 20 anions, which in oxides usually puts it 0.2 to 0.7 eV under the highest, and with nitrogen can put it further. Its conduction edge passes over up to as many empty levels that are spread over fewer than ten atoms.", "run_times": ["r²SCAN and HSE06 on the channel in our DFT code, 2 runs (3 to 12 atoms): 10 to 58 s each on 16 vCPUs (AMD EPYC).", "melt, quench and vibrations of the glass with PET-MAD, 6 runs (98 atoms): 1,055 to 2,148 s each on 4 vCPUs (AMD EPYC, Intel Xeon).", "r²SCAN relaxation of the glass in our DFT code, 6 runs (98 atoms): 150 to 453 s each on 16 vCPUs (AMD EPYC, Intel Xeon).", "levels of the glass in our DFT code, once with HSE06 and twice with dielectric-dependent PBE0, 6 runs (98 atoms): 297 to 705 s each on 16 vCPUs (AMD EPYC, Intel Xeon).", "melt and quench of the film with PET-MAD, 16 runs (126 atoms): 687 to 2,467 s each on 4 vCPUs (AMD EPYC, Intel Xeon).", "relaxation of the sheet on the film with PET-MAD and D3, 16 runs (162 atoms): 299 to 613 s each on 4 vCPUs (AMD EPYC, Intel Xeon).", "r²SCAN+rVV10 relaxation of the stack in our DFT code, 16 runs (162 atoms): 86 to 252 s each on 16 vCPUs (AMD EPYC, Intel Xeon)."]}